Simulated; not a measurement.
{"series": "Permittivity and gap: rutile TiO₂ with 1 Lu for Ti in 8 formula units, made neutral, in the lowest arrangement found, stress-free", "what_changes": "what makes it neutral", "about": "These values are gathered from the members' own records, and the series may have further members that aren't given here. A pair of members is compared in the methods that have both. The methods disagree on it if two put it in opposite orders, each by more than any stated margin, and it's otherwise too close to tell if one is within that margin. Signs are counted likewise. A percentage is null where the mean size is within the margin. Agreement between methods doesn't show that they're right.", "quantities": [{"quantity": "1000 over the mean static permittivity"}, {"quantity": "the permittivity between fields of ±1 MV/cm along the most polarisable axis", "methods_and_checks": ["DFT in VASP at 0 K, in small ordered cells, from structures that the learned potential PET-MAD proposed. Each functional has its own relaxations. Of the checks against measurements that bear on such cells, r²SCAN+rVV10 passed none and missed 1, as the members' records say. A doped cell is one arrangement in one shape of cell, either of which can decide the sign of a change."], "agreement": {"margin": 4.1, "all methods": {"on_each_pair's_order": {"agree": 3, "disagree": 0}}, "LDA against r²SCAN+rVV10": {"on_each_pair's_order": {"agree": 3, "disagree": 0}, "mean_difference": -10.2, "mean_absolute_difference_as_percent_of_the_mean_size": 10.5}}}, {"quantity": "the gap, in eV", "methods_and_checks": ["DFT in VASP at 0 K, in small ordered cells, from structures that the learned potential PET-MAD proposed. Each functional has its own relaxations, but for the hybrids and any G₀W₀, which are on the r²SCAN+rVV10 structures. Of the checks against measurements that bear on such cells, HSE06 passed 1 and missed none, as the members' records say. A doped cell is one arrangement in one shape of cell, either of which can decide the sign of a change."], "agreement": {"margin": 0.02, "all methods": {"on_each_pair's_order": {"agree": 3, "disagree": 0}}, "LDA against r²SCAN+rVV10": {"on_each_pair's_order": {"agree": 3, "disagree": 0}, "mean_difference": -0.4, "mean_absolute_difference_as_percent_of_the_mean_size": 16.2}, "HSE06 against r²SCAN+rVV10": {"on_each_pair's_order": {"agree": 3, "disagree": 0}, "mean_difference": 1.2, "mean_absolute_difference_as_percent_of_the_mean_size": 48.7}, "dielectric-dependent hybrid against r²SCAN+rVV10": {"on_each_pair's_order": {"agree": 3, "disagree": 0}, "mean_difference": 1.0, "mean_absolute_difference_as_percent_of_the_mean_size": 40.6}}}]}